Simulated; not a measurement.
{"formula": "GaNbO4", "space_group": "C2/m", "property": "large polarons", "method": {"name": "r²SCAN, by Fröhlich's model and Feynman's solution of it, from the band masses, the Born charges and the vibrations at Γ", "program": "dft", "known_error": "In our tests on six simple semiconductors and halides, the electrons' coupling lay within 20% of the value that follows from measurements in five (listed by Devreese, arXiv:cond-mat/0004497) and was half of it in CuCl (whose measured phonon we took from memory), and holes, edges of d or f bands and compounds of Pb, Bi or Po weren't tested."}, "notes": ["Masses are in electron masses, at the polar phonons' energy from each band edge, and α is the Fröhlich coupling. The model leaves out short-range forces, which can trap a carrier whatever its α.", "Here k is in the reciprocal vectors of the cell that is given.", "The remaining notes are on the crystal's structure and ground state.", "In a wide-gap oxide of Ti, V, Nb, Ta, Mo or W, the gap in r²SCAN is typically 0 to 15% below the measured edge of absorption, by our tests."], "structure": {"cell": {"a": 12.491, "b": 3.795, "c": 6.622, "beta": 107.9}, "sites": [["Ga", "4i", 0.1976, 0, 0.316], ["Nb", "4i", 0.1035, 0, 0.7323], ["O", "4i", 0.0543, 0, 0.3649], ["O", "4i", 0.1379, 0, 0.0162], ["O", "4i", 0.259, 0, 0.6454], ["O", "4i", 0.3622, 0, 0.2979]], "relaxed_in": "r²SCAN", "starting_structure": "a calculated one from the Materials Project"}, "values": {"electron_frohlich_coupling": 3.91, "electron_polaron_binding_meV": 334, "electron_polaron_mass_m_e": null, "hole_frohlich_coupling": null, "hole_polaron_binding_meV": null, "hole_polaron_mass_m_e": null, "mean_longitudinal_polar_phonon_meV": 82}, "ground_state": {"method": "r²SCAN", "program": "dft", "energy_above_hull_meV_per_atom": 0, "magnetic_order": "none"}, "notes_on_the_results": {"notes": ["ε∞ is 4.21 and ε₀ is 15.1, and 1/ε∞ − 1/ε₀, as a mean over directions, is 0.170. The longitudinal polar modes that screen most lie between 43 and 122 meV.", "Electrons, at a point near k = (0.52, 0, 0.24): the conductivity mass is 1.9, and α uses ⟨√m⟩² = 3.0. Summed over the polar modes, α is 3.91, and with a mean phonon of 81 meV the length √(ħ/2mω) is 3.9 Å. The polaron is bound by 334 meV, and its mass is 9.3. With the band's anisotropy, the coupling adds to the polaron's mass, to first order, as α = 6.11 would in a round band. By direction and band, the masses run from about 0.75 to 86 or more, so one mass stands for them only roughly. The polaron's mass counts as no value, since at so strong a coupling it rises steeply with any error in α, and the carrier may trap itself.", "Holes, at a point near k = (0, 0.53, 0): the conductivity mass is 3.5, and α uses ⟨√m⟩² = 5.2. Summed over the polar modes, α is 5.08, and with a mean phonon of 81 meV the length √(ħ/2mω) is 3.0 Å. The polaron is bound by 444 meV, and its mass is 43. With the band's anisotropy, the coupling adds to the polaron's mass, to first order, as α = 8.76 would in a round band. By direction and band, the masses run from about 0.89 to 87 or more, so one mass stands for them only roughly. The polaron's mass is unsure, since at so strong a coupling it rises steeply with any error in α, and the carrier may trap itself. Many carriers would lie further from the edge than the band was followed, so the conductivity mass and the polaron's mass are rough. None of these numbers for the holes counts as a value, since in r²SCAN another valley at a point near k = (0.83, 0.48, −0.31), or a flat stretch of the band, lies within 0.05 eV of their edge, and the model leaves that out.", "Each band within 0.12 eV of an edge is calculated out to 0.4 Å⁻¹ from it, and interpolated smoothly between the calculated directions. The conductivity mass is from the carriers' mean squared speed in those bands, by Boltzmann's weights. Their kT is set to two fifths of the phonons' energy, so that a parabolic band's current would be carried at that energy.", "For the coupling and the range of masses, a band is taken as a parabola in each direction, which understates α and the polaron's mass where it flattens further out. Where it doesn't reach the phonons' energy, the parabola is fitted where it comes nearest to that, and is rough. In the coupling, a split-off band counts by its Boltzmann factor at 300 K, or is left out if it's over 0.04 eV away and flat in some direction. A polaron's mass is the conductivity mass times the factor that Feynman's whole solution gives for the ellipsoid that best fits its band."]}, "run_times": {"this_property": ["r²SCAN DFPT Γ-point phonons, permittivity and Born charges with their ground state (12 atoms, 72 k-points, further k-points of its own for the field's response): 21 s on 16 vCPUs (AMD EPYC).", "r²SCAN single point with band energies, 2 runs (12 atoms, 72 k-points): 8 s (bands at 197 k-points) and 9 s (bands at 196 k-points) on 16 vCPUs (AMD EPYC).", "r²SCAN single point with band energies, 6 runs (12 atoms, 72 k-points): from 5 s (bands at 1 k-point) to 8 s (bands at 30 k-points) on 4 vCPUs (AMD EPYC), summing to 40 s.", "r²SCAN single point with band energies (12 atoms, 72 k-points, bands at 197 k-points): 13 s on 4 vCPUs (Intel Xeon).", "Together these used 14 vCPU-minutes."]}}